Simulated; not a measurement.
{"formula": "Ni2Rh4Pt3", "space_group": "C2/m", "property": "magnetic ground state among collinear orders", "method": {"name": "r²SCAN", "program": "dft", "known_error": "On metals of V to Ni other than oxides and halides in our tests, it told rightly whether a magnet has a net moment or is an antiferromagnet in 82 of 96, made strong magnets' net moments 14% too large on average, and gave moments to 13 of 22 that have no magnetic order. Its competing phases and elements may have used any of our builds. Put on one zero, their energies agreed within 0.13 meV per atom in nine of ten, but about one magnetic run in fifty ended in another state."}, "notes": ["The moments are spins alone, and a site's is that within a sphere whose radius is about 0.4 of its atom's shortest bond.", "A label such as Rh1 counts that element's sites, in the structure's order.", "The values with spin–orbit coupling rest on a further run, with no atom moved and the spins started along c. All the others leave it out.", "Moments that are too large can reverse the polarisation's sign, as they do in iron.", "In our tests r²SCAN made most magnetic metals' net moments too large, a few by over half. A weak moment can be several times too large, and even a large one may not be real.", "The magnetic orders were compared without spin–orbit coupling, which is strong on Rh, and can change which is lowest."], "caution": "Some of these results are doubtful; see the notes after them.", "structure": {"cell": {"a": 11.44, "b": 3.797, "c": 6.007, "beta": 108.46}, "sites": [["Ni", "4i", 0.3305, 0, 0.9993], ["Rh", "4i", 0.2213, 0, 0.3302], ["Rh", "4i", 0.4424, 0, 0.6682], ["Pt", "2a", 0, 0, 0], ["Pt", "4i", 0.1154, 0, 0.6751]], "relaxed_in": "r²SCAN", "starting_structure": "a calculated one from the Alexandria database"}, "values": {"magnetic_order": "ferromagnetic", "kind_of_order_is_decided_in_this_method": true, "net_moment_μB_per_formula_unit": 5.54, "magnetisation_T": 0.52, "site_moments_μB": {"Ni": 1.07, "Rh1": 0.74, "Rh2": 0.63, "Pt1": 0.27, "Pt2": 0.31}, "spin_polarisation_at_fermi_level_percent": -16, "with_spin_orbit": {"sizes_of_spin_moments_μB": {"Ni": 1.04, "Rh": {"from": 0.62, "to": 0.72}, "Pt": 0.28}, "net_spin_moment_μB_per_formula_unit": 5.36}, "without_it_on_the_same_k_points": {"sizes_of_spin_moments_μB": {"Ni": 1.07, "Rh": {"from": 0.65, "to": 0.76}, "Pt": 0.3}, "net_spin_moment_μB_per_formula_unit": 5.59}, "list_of_orders": [{"order": "parallel spins", "energy_meV_per_magnetic_atom": 0}, {"order": "spins opposed in none of the Ni–Ni pairs at 2.65 Å, half of the Rh1–Rh2 pairs at 2.70 Å, half of the Rh1–Rh1 pairs at 2.71 Å and none of the Ni–Rh2 pairs at 2.73 Å (0.2 to 0.8 μB on Rh)", "energy_meV_per_magnetic_atom": 9.4}, {"order": "spins opposed in none of the Ni–Ni pairs at 2.65 Å, all of the Rh1–Rh2 pairs at 2.70 Å, all of the Rh1–Rh1 pairs at 2.71 Å and none of the Ni–Rh2 pairs at 2.73 Å (0.3 μB on Rh)", "energy_meV_per_magnetic_atom": 20}, {"order": "spins opposed in all of the Ni–Ni pairs at 2.65 Å (no moment on Rh)", "energy_meV_per_magnetic_atom": 32}]}, "ground_state": {"method": "r²SCAN", "program": "dft", "energy_above_hull_meV_per_atom": 38}, "notes_on_the_results": {"notes": ["By their coarse meshes of k-points, the list's energies can be several meV off.", "The polarisation is averaged over about 0.1 eV, and is negative since it favours the minority spin.", "This is the lowest state found from 35 collinear starts. The list's distances and energies, per Ni or Rh atom, are from rougher runs with fewer k-points, on the structure relaxed from parallel spins. With the two compared states relaxed and with the full k-points, the best other state of short period (spins opposed in none of the Ni–Ni pairs at 2.65 Å, all of Rh1–Rh2 at 2.70 Å, all of Rh1–Rh1 at 2.71 Å and none of Ni–Rh2 at 2.73 Å) lies 17.9 meV per Ni or Rh atom higher. An order that turns over less often, as with two layers up and two down, or unevenly, as with one spin in four, lies closer to parallel spins, at +9.2 meV per Ni or Rh atom with the full k-points, but isn't counted as the best other state. The list leaves out further states, from +24 up."]}}